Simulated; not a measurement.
{"series": "Ions by the loss of F from SiH₃₋ₙFₙ, in the gas", "what_changes": "the number of H ligands that F replaces, n", "about": "These values are gathered from the members' own records, and the series may have further members that aren't given here. A pair of members is compared in the methods that have both. The methods disagree on it if two put it in opposite orders, each by more than any stated margin, and it's otherwise too close to tell if one is within that margin. Signs are counted likewise. A percentage is null where the mean size is within the margin. Agreement between methods doesn't show that they're right.", "quantities": [{"quantity": "the threshold at 0 K of dissociative attachment, with the electron on what is lost, in eV", "methods_and_checks": ["A threshold is the least energy that an electron has to bring for the parts at rest, with no barrier or resonance calculated, and a negative one means that the step gives out energy. Single points in PySCF, in a triple-zeta basis with diffuse functions (quadruple zeta for CCSD(T)), on ωB97X-D3(BJ) structures, with a shared spin–orbit shift and, unless the value is vertical, zero-point energy. A member may never have been made. Each ion has the lowest form that any start reached. Other isomers weren't searched for, and may lie lower. Thresholds of attachment aren't checked against measurements."], "members": [{"member": "e⁻ + SiH2F → SiH2 + F⁻", "ωB97M-V": 1.92, "PBE0-D3(BJ)": 2.2, "r²SCAN-D4": 2.38, "B2GP-PLYP-D3(BJ)": 2.08, "CCSD(T)": 2.02}, {"member": "e⁻ + SiHF2 → SiHF + F⁻", "ωB97M-V": 1.71, "PBE0-D3(BJ)": 2.01, "r²SCAN-D4": 2.21, "B2GP-PLYP-D3(BJ)": 1.89, "CCSD(T)": 1.84}, {"member": "e⁻ + SiF3 → SiF2 + F⁻", "ωB97M-V": 0.94, "PBE0-D3(BJ)": 1.29, "r²SCAN-D4": 1.5, "B2GP-PLYP-D3(BJ)": 1.16, "CCSD(T)": 1.16}], "agreement": {"margin": 0.05, "all methods": {"on_each_member's_sign": {"agree": 3, "disagree": 0}, "on_each_pair's_order": {"agree": 3, "disagree": 0}}, "PBE0-D3(BJ) against ωB97M-V": {"on_each_member's_sign": {"agree": 3, "disagree": 0}, "on_each_pair's_order": {"agree": 3, "disagree": 0}, "mean_difference": 0.31, "mean_absolute_difference_as_percent_of_the_mean_size": 20.4, "mean_absolute_difference_in_changes_between_members_as_percent_of_their_mean_size": 7.1}, "r²SCAN-D4 against ωB97M-V": {"on_each_member's_sign": {"agree": 3, "disagree": 0}, "on_each_pair's_order": {"agree": 3, "disagree": 0}, "mean_difference": 0.507, "mean_absolute_difference_as_percent_of_the_mean_size": 33.3, "mean_absolute_difference_in_changes_between_members_as_percent_of_their_mean_size": 10.2}, "B2GP-PLYP-D3(BJ) against ωB97M-V": {"on_each_member's_sign": {"agree": 3, "disagree": 0}, "on_each_pair's_order": {"agree": 3, "disagree": 0}, "mean_difference": 0.187, "mean_absolute_difference_as_percent_of_the_mean_size": 12.3, "mean_absolute_difference_in_changes_between_members_as_percent_of_their_mean_size": 6.1}, "CCSD(T) against ωB97M-V": {"on_each_member's_sign": {"agree": 3, "disagree": 0}, "on_each_pair's_order": {"agree": 3, "disagree": 0}, "mean_difference": 0.15, "mean_absolute_difference_as_percent_of_the_mean_size": 9.8, "mean_absolute_difference_in_changes_between_members_as_percent_of_their_mean_size": 12.2}}}, {"quantity": "the threshold at 0 K of dissociative ionisation, in eV", "methods_and_checks": ["A threshold is the least energy that an electron has to bring for the parts at rest, with no barrier or resonance calculated, and a negative one means that the step gives out energy. Single points in PySCF, in a triple-zeta basis with diffuse functions (quadruple zeta for CCSD(T)), on ωB97X-D3(BJ) structures, with a shared spin–orbit shift and, unless the value is vertical, zero-point energy. A member may never have been made. Each ion has the lowest form that any start reached. Other isomers weren't searched for, and may lie lower. The check that follows covers only the members that are marked as within it. On 16 measured thresholds of dissociative ionisation (of halomethanes, three hydrides and three carbonyls), ωB97M-V is off by a mean of 0.25 eV (2.1%), which passes the limit of 3% that was set beforehand, as do its trends."], "members": [{"member": "e⁻ + SiH2F → SiH2⁺ + F + 2 e⁻", "ωB97M-V": 14.3, "PBE0-D3(BJ)": 14.35, "r²SCAN-D4": 14.54, "B2GP-PLYP-D3(BJ)": 14.34, "CCSD(T)": 14.47}, {"member": "e⁻ + SiHF2 → SiHF⁺ + F + 2 e⁻", "ωB97M-V": 14.49, "PBE0-D3(BJ)": 14.55, "r²SCAN-D4": 14.71, "B2GP-PLYP-D3(BJ)": 14.57, "CCSD(T)": 14.68}, {"member": "e⁻ + SiF3 → SiF2⁺ + F + 2 e⁻", "ωB97M-V": 15.06, "PBE0-D3(BJ)": 15.12, "r²SCAN-D4": 15.23, "B2GP-PLYP-D3(BJ)": 15.15, "CCSD(T)": 15.27}], "agreement": {"margin": 0.05, "all methods": {"on_each_member's_sign": {"agree": 3, "disagree": 0}, "on_each_pair's_order": {"agree": 3, "disagree": 0}}, "PBE0-D3(BJ) against ωB97M-V": {"on_each_member's_sign": {"agree": 3, "disagree": 0}, "on_each_pair's_order": {"agree": 3, "disagree": 0}, "mean_difference": 0.0567, "mean_absolute_difference_as_percent_of_the_mean_size": 0.4, "mean_absolute_difference_in_changes_between_members_as_percent_of_their_mean_size": 1.3}, "r²SCAN-D4 against ωB97M-V": {"on_each_member's_sign": {"agree": 3, "disagree": 0}, "on_each_pair's_order": {"agree": 3, "disagree": 0}, "mean_difference": 0.21, "mean_absolute_difference_as_percent_of_the_mean_size": 1.4, "mean_absolute_difference_in_changes_between_members_as_percent_of_their_mean_size": 9.2}, "B2GP-PLYP-D3(BJ) against ωB97M-V": {"on_each_member's_sign": {"agree": 3, "disagree": 0}, "on_each_pair's_order": {"agree": 3, "disagree": 0}, "mean_difference": 0.07, "mean_absolute_difference_as_percent_of_the_mean_size": 0.5, "mean_absolute_difference_in_changes_between_members_as_percent_of_their_mean_size": 6.6}, "CCSD(T) against ωB97M-V": {"on_each_member's_sign": {"agree": 3, "disagree": 0}, "on_each_pair's_order": {"agree": 3, "disagree": 0}, "mean_difference": 0.19, "mean_absolute_difference_as_percent_of_the_mean_size": 1.3, "mean_absolute_difference_in_changes_between_members_as_percent_of_their_mean_size": 5.3}}}, {"quantity": "the threshold at 0 K of dissociative attachment, with the electron on what remains, in eV", "methods_and_checks": ["A threshold is the least energy that an electron has to bring for the parts at rest, with no barrier or resonance calculated, and a negative one means that the step gives out energy. Single points in PySCF, in a triple-zeta basis with diffuse functions (quadruple zeta for CCSD(T)), on ωB97X-D3(BJ) structures, with a shared spin–orbit shift and, unless the value is vertical, zero-point energy. A member may never have been made. Each ion has the lowest form that any start reached. Other isomers weren't searched for, and may lie lower. Thresholds of attachment aren't checked against measurements."], "members": [{"member": "e⁻ + SiH2F → SiH2⁻ + F", "ωB97M-V": 4.28, "PBE0-D3(BJ)": 4.18, "r²SCAN-D4": 4.29, "B2GP-PLYP-D3(BJ)": 4.41, "CCSD(T)": 4.3}, {"member": "e⁻ + SiHF2 → SiHF⁻ + F", "ωB97M-V": 4.42, "PBE0-D3(BJ)": 4.35, "r²SCAN-D4": 4.53, "B2GP-PLYP-D3(BJ)": 4.56, "CCSD(T)": 4.51}, {"member": "e⁻ + SiF3 → SiF2⁻ + F", "ωB97M-V": 4.07, "PBE0-D3(BJ)": 4.05, "r²SCAN-D4": 4.29, "B2GP-PLYP-D3(BJ)": 4.24, "CCSD(T)": 4.25}], "agreement": {"margin": 0.05, "all methods": {"on_each_member's_sign": {"agree": 3, "disagree": 0}, "on_each_pair's_order": {"agree": 2, "disagree": 0, "too_close_to_tell": 1}}, "PBE0-D3(BJ) against ωB97M-V": {"on_each_member's_sign": {"agree": 3, "disagree": 0}, "on_each_pair's_order": {"agree": 3, "disagree": 0}, "mean_difference": -0.0633, "mean_absolute_difference_as_percent_of_the_mean_size": 1.5, "mean_absolute_difference_in_changes_between_members_as_percent_of_their_mean_size": 22.9}, "r²SCAN-D4 against ωB97M-V": {"on_each_member's_sign": {"agree": 3, "disagree": 0}, "on_each_pair's_order": {"agree": 2, "disagree": 0, "too_close_to_tell": 1}, "mean_difference": 0.113, "mean_absolute_difference_as_percent_of_the_mean_size": 2.7, "mean_absolute_difference_in_changes_between_members_as_percent_of_their_mean_size": 60.0}, "B2GP-PLYP-D3(BJ) against ωB97M-V": {"on_each_member's_sign": {"agree": 3, "disagree": 0}, "on_each_pair's_order": {"agree": 3, "disagree": 0}, "mean_difference": 0.147, "mean_absolute_difference_as_percent_of_the_mean_size": 3.4, "mean_absolute_difference_in_changes_between_members_as_percent_of_their_mean_size": 11.4}, "CCSD(T) against ωB97M-V": {"on_each_member's_sign": {"agree": 3, "disagree": 0}, "on_each_pair's_order": {"agree": 2, "disagree": 0, "too_close_to_tell": 1}, "mean_difference": 0.0967, "mean_absolute_difference_as_percent_of_the_mean_size": 2.3, "mean_absolute_difference_in_changes_between_members_as_percent_of_their_mean_size": 45.7}}}]}